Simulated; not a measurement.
{"formula": "InSiO3", "space_group": "P-31m", "property": "lattice thermal conductivity", "of": {"temperature_K": 300}, "method": {"name": "the phonons' Boltzmann equation with three-phonon, four-phonon and isotope scattering, and wave-like tunnelling between branches, on forces from r²SCAN", "program": "The DFT code, phono3py 4.13 and FourPhonon 1.3, with our own scripts for the force constants", "known_error": "In our test of r²SCAN near 300 K on 44 crystals that are bonded in three dimensions, it lay typically 13% above single crystals' measured values and 50% above polycrystals', and one in ten was off by a factor of 2."}, "notes": ["The crystal is taken as perfectly ordered, and any mixing of its elements on one kind of site, as in a solid solution, would usually lower the conductivity, and greatly if their masses differ widely.", "The conductivity is a mean over directions, for the perfect lattice as it is at 0 K, whether or not that survives to this temperature.", "The force constants were fitted to the forces in 96 randomly displaced supercells, with Born charges found by perturbation theory with r²SCAN.", "The strongest bonds set the cubic forces' share, which says little of a loosely held atom.", "The carriers' medians are weighted by the heat that each mode carries, and that of the free path needn't be the product of the other two. These medians follow whichever modes still carry the heat, so more scattering can raise them.", "Branches are counted from the lowest at each wavevector.", "The phonons' mesh has 847 wavevectors, and a listed mode's share of the heat is that of all its equivalent wavevectors together. The modes nearest Γ also stand for the longer waves that the mesh misses, so their shares, and those of the lowest frequencies, depend on the mesh.", "Tunnelling between branches is in the conductivity, and is left out of the shares of the heat and of the medians.", "The grains' walls are taken to scatter every phonon. The values by axis within one grain have the bulk crystal's tunnelling.", "Wavevectors q are in the reciprocal axes of the conventional cell.", "The remaining notes are on the crystal's structure and ground state.", "The gap in r²SCAN is typically 20 to 30% too narrow, by our tests."], "values": {"conductivity_W_per_m_K": 26, "conductivity_by_axis_W_per_m_K": {"a": 29, "b": 29, "c": 19}, "isotopically_pure_conductivity_W_per_m_K": 26, "conductivity_in_100_nm_grains_W_per_m_K": 8.7, "conductivity_by_axis_within_one_100_nm_grain_W_per_m_K": {"a": 11, "b": 11, "c": 4.5}, "frequency_below_which_heat_is_carried_in_100_nm_grains_cm-1": {"50%": 86, "90%": 372}, "percent_of_heat_by_the_lowest_three_branches_in_100_nm_grains": 71, "lattice_thermal_diffusivity_mm2_per_s": 12, "isochoric_heat_capacity_MJ_per_m3_K": 2.06, "heat_carriers": {"median_free_path_nm": 300, "median_speed_km_per_s": 3.7, "median_lifetime_ps": 59, "percent_of_heat_capacity_that_carries_half_the_heat": 0.59}, "frequency_below_which_heat_is_carried_cm-1": {"50%": 56, "90%": 136}, "percent_of_heat_by_frequency_cm-1": {"0 to 50": 43, "50 to 100": 41, "100 to 150": 7, "150 to 200": 3, "200 to 250": 0, "250 to 300": 1, "300 to 350": 1, "over 350": 4}, "percent_of_heat_by_branch": {"1": 38, "2": 30, "3": 21, "4": 0, "5": 1, "6": 3, "7 to 30": 6}, "modes_that_carry_the_most_heat": [{"branch": 2, "at": "q = (1/11, 0, 1/7)", "equivalent_wavevectors": 12, "frequency_cm-1": 41, "speed_km_per_s": 4.2, "lifetime_ps": 150, "percent_of_heat": 6.9}, {"branch": 1, "at": "q = (1/11, 0, 1/7)", "equivalent_wavevectors": 12, "frequency_cm-1": 36, "speed_km_per_s": 4.2, "lifetime_ps": 140, "percent_of_heat": 6.8}, {"branch": 3, "at": "q = (1/11, 0, 0)", "equivalent_wavevectors": 6, "frequency_cm-1": 56, "speed_km_per_s": 7.2, "lifetime_ps": 68, "percent_of_heat": 5.5}, {"branch": 3, "at": "q = (1/11, 0, 1/7)", "equivalent_wavevectors": 12, "frequency_cm-1": 62, "speed_km_per_s": 6.2, "lifetime_ps": 53, "percent_of_heat": 5.5}, {"branch": 1, "at": "q = (1/11, 0, 0)", "equivalent_wavevectors": 6, "frequency_cm-1": 17, "speed_km_per_s": 2.5, "lifetime_ps": 570, "percent_of_heat": 5.3}, {"branch": 2, "at": "q = (1/11, 0, 0)", "equivalent_wavevectors": 6, "frequency_cm-1": 34, "speed_km_per_s": 4.4, "lifetime_ps": 160, "percent_of_heat": 4.9}, {"branch": 2, "at": "q = (1/11, 0, 3/7)", "equivalent_wavevectors": 12, "frequency_cm-1": 63, "speed_km_per_s": 5.3, "lifetime_ps": 56, "percent_of_heat": 3.1}, {"branch": 3, "at": "q = (0, 0, 1/7)", "equivalent_wavevectors": 2, "frequency_cm-1": 45, "speed_km_per_s": 6.2, "lifetime_ps": 150, "percent_of_heat": 3.0}], "heat_capacity_weighted_anharmonic_linewidth_percent_of_frequency": 0.89, "cubic_forces_at_classical_thermal_displacements_percent_of_harmonic": 11, "four_phonon_percent_of_heat_carrying_phonons_scattering": 3, "tunnelling_percent_of_conductivity": 1}, "structure": {"cell": {"a": 4.75, "c": 6.827}, "sites": [["In", "2e", 0, 0, 0.3007], ["Si", "2c", "1/3", "2/3", 0], ["O", "6k", 0.379, 0, 0.1437]], "relaxed_in": "r²SCAN", "starting_structure": "a calculated one from the Alexandria database"}, "ground_state": {"method": "r²SCAN", "program": "dft", "energy_above_hull_meV_per_atom": 74, "magnetic_order": "none"}, "notes_on_the_results": {"notes": ["The conductivity would be 3% higher without four-phonon scattering, and 1% lower in the relaxation-time approximation.", "Our own correction for the longest sound waves, which phono3py's mesh samples poorly, gives 17% of the conductivity.", "Tunnelling isn't calculated again for the mean values without four-phonon scattering, with one isotope of each element and in grains, but is held at 0.35 W/(m K).", "By the fitted force constants, the lowest optical mode at Γ is 133 cm⁻¹, moving the atoms mostly perpendicular to c, with 97% of its kinetic energy on In; and the lowest mode of the waves that double the cell, at A, is 36 cm⁻¹, moving the atoms mostly perpendicular to c, with 59% of its kinetic energy on In, 26% on O and 15% on Si. Under 40 cm⁻¹ the fit can be off by tens of cm⁻¹, and can hide a weak instability.", "A separate calculation of its harmonic spectrum, by frozen waves, found no imaginary mode at its own wavevectors.", "The remaining notes are on the crystal's structure and ground state.", "The crystal's relaxation began in space group P-1 with 10 atoms in the primitive cell, and ended within 0.03 Å of the higher symmetry of space group P-31m."]}, "run_times": {"this_property": ["Drawing of randomly displaced supercells: 1 s on 4 vCPUs (Intel Xeon).", "r²SCAN single point, 89 runs: from 5 s (30 atoms, 2×2×2 k-mesh) to 52 s (40 atoms, 2×2×2 k-mesh) on 4 vCPUs, summing to 17 min.", "r²SCAN single point, 6 runs: from 5 s (50 atoms, 6 k-points) to 31 s (50 atoms, 12 k-points) on 16 vCPUs, summing to 74 s.", "r²SCAN single point, 5 runs: from 3 s (40 atoms, 2×2×2 k-mesh) to 3 s (50 atoms, 9 k-points) on one H100 GPU, summing to 14 s.", "r²SCAN DFPT permittivity and Born charges with their ground state (10 atoms, 75 k-points, further k-points of its own for the field's response): 48 s on 4 vCPUs (Intel Xeon Platinum 8375C).", "phono3py and FourPhonon, phonon Boltzmann transport with three-phonon scattering and randomly sampled four-phonon processes, after a fit of force constants to given forces (10 atoms, 847 three-phonon q-points): 2.1 min on 16 vCPUs (Intel Xeon).", "Together these used 2.1 vCPU-hours and 14 s of an H100."]}}